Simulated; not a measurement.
{"formula": "RbCrP2Se4S3", "space_group": "C2", "property": "Bader charges", "method": {"name": "r²SCAN+rVV10, with Bader's analysis of the density", "program": "our DFT code", "known_error": "In our tests on over 100 crystals, our DFT code's and VASP's mean charges of an element differed by 0.01 e in the median, and by about 0.3 e at most, in perchlorates, where our DFT code's match a calculation with all the electrons."}, "notes": ["Sites are numbered by element in the order of the structure's list, and are given only where an element's atoms differ by 0.05 e or more.", "A Bader charge is not an oxidation state: in a salt it's usually smaller, and in an alloy it also counts how the atoms share the space.", "Our own script averages the atoms' charges, and gives any maximum of the density on a bond between two like atoms of a non-metal or metalloid to those atoms.", "The remaining notes are on the crystal's structure and ground state.", "Without a U, the gap in r²SCAN+rVV10 of a compound with moments on an open d shell can be several times too narrow.", "r²SCAN+rVV10 can choose the wrong magnetic order, or give one to a crystal that really has none."], "structure": {"cell": {"a": 8.859, "b": 9.838, "c": 6.584, "beta": 99.54}, "sites": [["Rb", "2a", 0, 0, 0], ["Cr", "2b", 0, 0.5749, 0.5], ["P", "4c", 0.1978, 0.2365, 0.5765], ["Se", "4c", 0.1548, 0.6034, 0.2117], ["Se", "4c", 0.1852, 0.7508, 0.6896], ["S", "2b", 0, 0.1088, 0.5], ["S", "4c", 0.148, 0.4073, 0.7211]], "relaxed_in": "r²SCAN+rVV10", "starting_structure": "a calculated one from the Open Quantum Materials Database"}, "values": {"mean_charges_e": {"Rb": 0.86, "Cr": 1.31, "P": 0.98, "Se": -0.46, "S": -0.76}, "charges_of_unlike_sites_e": {"S1": -0.62, "S2": -0.84}, "mean_basin_volumes_Å3": {"Rb": 29.2, "Cr": 10.5, "P": 12.8, "Se": 32.3, "S": 29.0}}, "ground_state": {"method": "r²SCAN+rVV10", "program": "our DFT code", "energy_above_hull_meV_per_atom": 3, "magnetic_order": "antiferromagnetic"}, "run_times": {"this_property": ["Our DFT code, r²SCAN+rVV10 single point with Bader charges (22 atoms, 75 k-points, spin-polarised): 70 s on 16 vCPUs (AMD EPYC)."]}}